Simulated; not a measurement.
{"formula": "Ba3CoSb2O9", "space_group": "P6_3/mmc", "property": "Raman spectrum", "method": {"name": "harmonic modes at Γ, from force constants by displacements in r²SCAN+U", "program": "The DFT code, with our own scripts for the modes and their symmetries", "known_error": "In our tests on 11 magnets with a gap, ten of them with a U, half of 62 measured Raman lines were met within 1.2%, and nine in ten within 3.8%."}, "notes": ["Only a few kinds of bond are examined in naming a mode's motion, so it may also stretch others.", "At third order the DFT code takes a magnet only in a GGA without a U, whose gap is usually far too narrow, and the response may then be several times too large.", "The magnetic order has less symmetry than the atoms, and the modes are averaged over its domains, so any splitting that it causes is left out.", "Scattering by magnons is left out.", "The values leave out spin–orbit coupling.", "The remaining notes are on the crystal's structure and ground state.", "In our tests on oxides, the gap in r²SCAN with a U missed measured ones by 0.5 eV on average, and was about as often too wide as too narrow.", "r²SCAN+U can choose the wrong magnetic order, or give one to a crystal that really has none."], "structure": {"cell": {"a": 5.868, "c": 14.514}, "sites": [["Ba", "2b", 0, 0, 0.25], ["Ba", "4f", "1/3", "2/3", 0.0877], ["Co", "2a", 0, 0, 0], ["Sb", "4f", "1/3", "2/3", 0.6518], ["O", "6h", 0.5186, 0.0372, 0.25], ["O", "12k", 0.1696, 0.3392, 0.5844]], "relaxed_in": "r²SCAN+U (U = 2.3 eV on Co)", "starting_structure": "a measured one from the Crystallography Open Database"}, "values": {"lines_allowed_by_symmetry": 19, "strongest_line_cm-1": null, "strongest_line_percent_of_area": null, "strongest_line_efficiency_1e-9_per_cm_per_sr": null, "total_efficiency_1e-9_per_cm_per_sr": null, "lines": [{"frequency_cm-1": 40, "symmetry": "E1g", "kinetic_energy_and_motion": "O 61%, Sb 22%, Ba 17%"}, {"frequency_cm-1": 49, "symmetry": "E2g", "kinetic_energy_and_motion": "Ba 53%, Sb 27%, O 20%"}, {"frequency_cm-1": 90, "symmetry": "A1g", "kinetic_energy_and_motion": "Ba 98%"}, {"frequency_cm-1": 102, "symmetry": "E1g", "kinetic_energy_and_motion": "Ba 80%, O 20%"}, {"frequency_cm-1": 107, "symmetry": "E2g", "kinetic_energy_and_motion": "Ba 98%"}, {"frequency_cm-1": 116, "symmetry": "E2g", "kinetic_energy_and_motion": "O 49%, Ba 40%"}, {"frequency_cm-1": 165, "symmetry": "E2g", "kinetic_energy_and_motion": "O 69%, Sb 22%"}, {"frequency_cm-1": 206, "symmetry": "E1g", "kinetic_energy_and_motion": "Sb 67%, O 31%"}, {"frequency_cm-1": 281, "symmetry": "A1g", "kinetic_energy_and_motion": "Sb 68%, O 32%"}, {"frequency_cm-1": 303, "symmetry": "E1g", "kinetic_energy_and_motion": "O 99%"}, {"frequency_cm-1": 308, "symmetry": "E2g", "kinetic_energy_and_motion": "O 95%"}, {"frequency_cm-1": 385, "symmetry": "E2g", "kinetic_energy_and_motion": "O 78%, Sb 21%"}, {"frequency_cm-1": 386, "symmetry": "A1g", "kinetic_energy_and_motion": "O 75%, Sb 24%"}, {"frequency_cm-1": 414, "symmetry": "E1g", "kinetic_energy_and_motion": "O 99%; stretches Sb–O"}, {"frequency_cm-1": 488, "symmetry": "E2g", "kinetic_energy_and_motion": "O 96%; stretches Sb–O"}, {"frequency_cm-1": 612, "symmetry": "A1g", "kinetic_energy_and_motion": "O 98%; stretches Sb–O"}, {"frequency_cm-1": 621, "symmetry": "E2g", "kinetic_energy_and_motion": "O 91%; stretches Sb–O"}, {"frequency_cm-1": 623, "symmetry": "E1g", "kinetic_energy_and_motion": "O 91%; stretches Sb–O"}, {"frequency_cm-1": 756, "symmetry": "A1g", "kinetic_energy_and_motion": "O 94%; stretches Sb–O"}], "optical_modes_by_where_symmetry_allows_them": {"Raman": "5A1g + 6E1g + 8E2g", "infrared": "6A2u + 8E1u", "neither Raman nor infrared": "A1u + 2A2g + 6B1g + 2B1u + B2g + 6B2u + 7E2u"}}, "ground_state": {"method": "r²SCAN+U", "program": "dft", "energy_above_hull_meV_per_atom": 0, "magnetic_order": "antiferromagnetic"}, "notes_on_the_results": {"notes": ["The run for the Raman lines' strengths gave no result.", "A separate calculation of its harmonic spectrum, by frozen waves, found no imaginary mode at its own wavevectors."]}, "run_times": {"this_property": ["r²SCAN+U finite-difference Γ-point phonons with their ground state (60 atoms, 24 k-points, spin-polarised): 28 min on 16 vCPUs (AMD EPYC).", "PBEsol single point (60 atoms, 12 k-points, spin-polarised): 27 s on 16 vCPUs (Intel Xeon).", "PBEsol DFPT Raman tensors and χ⁽²⁾ with their ground state, stopped by an error (60 atoms, 24 k-points, spin-polarised): 39 min on 16 vCPUs (AMD EPYC).", "Together these used 18 vCPU-hours."]}}